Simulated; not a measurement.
{"formula": "AgZn2AlSe4", "space_group": "I-42m", "property": "point defect", "of": {"defect": "Al on Zn's site"}, "method": {"name": "HSE06 supercell at one k-point, with the atoms held where r²SCAN left them after a search in PBEsol, and corrected for its size", "program": "VASP 6.6.1, with our DFT code for the band gap and the permittivities, and pydefect 0.10.1 for the correction"}, "notes": ["Charges from +1 to −1 were calculated, in a supercell of 48 atoms whose images lie 10.8 Å apart. There, at one mean-value k-point, away from Γ, VASP relaxed eleven defect structures with PBEsol, and then, with r²SCAN, the best at each charge that the defect held. A relaxation stops, often at its first step in the second functional, once it is predicted to gain under 4 meV more in the first or 8 meV in the second, and that gain is counted. One that runs out of steps may have up to 50 meV left. The size correction (after Kumagai and Oba) uses a static permittivity of 9.0 to 9.3 by axis.", "Only the nearest neighbours are listed, so longer bonds may be left out.", "A shallow level's depth isn't the hybrid's own, since the model takes its mass and permittivity from the study in r²SCAN.", "The remaining notes are on the crystal's structure and ground state.", "r²SCAN puts Cu's and Ag's filled d levels too high, so such a compound's gap is typically 0.6 to 1.1 eV too narrow, and can close."], "structure": {"cell": {"a": 5.813, "c": 11.202}, "sites": [["Ag", "2a", 0, 0, 0], ["Zn", "4d", 0, 0.5, 0.25], ["Al", "2b", 0, 0, 0.5], ["Se", "8i", 0.2328, 0.2328, 0.3714]], "relaxed_in": "r²SCAN", "starting_structure": "a calculated one, made by putting other elements into a structure from the Materials Project or the Crystallography Open Database and relaxing it with the learned potential PET-OMat"}, "values": {"host_band_gap_eV": 2.21, "stable_charges": [1, 0], "transition_levels": [{"charges": "+1/0", "above_valence_band_eV": 2.19, "below_conduction_band_eV": 0.03, "kind": "shallow donor"}]}, "ground_state": {"method": "r²SCAN", "program": "our DFT code", "energy_above_hull_meV_per_atom": 10, "magnetic_order": "none"}, "notes_on_the_results": {"notes": ["VASP then ran HSE06 on two of the defect's structures and on the perfect cell, with the atoms held. Those are the states that were stable in r²SCAN or might become so, and the hybrid hasn't tested any other charge. The valence-band top is the perfect cell's highest level, moved by r²SCAN's step from its k-point to the true top, and the gap of 2.2 eV is HSE06's by our DFT code.", "As the Fermi level rises through the gap, the defect's charge goes from +1 to 0. (+1/0) is shallow: no deeper state of its electron was found, and a hydrogen-like model with a calculated band mass of 0.15 free-electron masses binds it by roughly 0.025 eV. No negative state was found to be stable in the gap.", "Counting from the valence-band top, the study from r²SCAN's energies, in the same gap, has (+1/0) shallow, about 0.025 eV from the conduction-band bottom by a hydrogen-like model.", "At a charge of +1, it has 4 Se at 2.42 Å, where Zn had 4 Se at 2.47 Å."], "on_the_method": {"known_error": "This sort of defect wasn't checked systematically, but donors' levels deeper than 0.1 eV were 0.3 eV from measured ones on average, and anion vacancies' 0.5 eV."}}, "run_times": {"this_property": ["Our DFT code, r²SCAN single point (8 atoms, 75 k-points): 8 s on 4 vCPUs (Intel Xeon Platinum 8488C).", "Our DFT code, HSE06 single point with band energies (8 atoms, 75 k-points, bands at 3 k-points): 44 s on 16 vCPUs (Intel Xeon).", "Our DFT code, r²SCAN single point with band energies (8 atoms, 5×5×5 k-mesh, bands at 4 k-points): 10 s on 4 vCPUs (Intel Xeon).", "Our DFT code, r²SCAN DFPT Γ-point phonons, permittivity and Born charges with their ground state (8 atoms, 75 k-points, 7×7×7 k-mesh for the density and further k-points of its own for the field's response): 45 s on 16 vCPUs (AMD EPYC).", "pydefect, finite-size charge corrections, 11 runs: 2 to 3 s each on 4 vCPUs (AMD EPYC), summing to 24 s.", "Its runs, timed or not, include those on the perfect crystal, and the semilocal search for the defect's structures."]}}